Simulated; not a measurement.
{"formula": "LiNiCr4Se8", "space_group": "F-43m", "property": "Bader charges", "method": {"name": "r²SCAN, with Bader's analysis of the density", "program": "our DFT code", "known_error": "In our tests on over 100 crystals, our DFT code's and VASP's mean charges of an element differed by 0.01 e in the median, and by about 0.3 e at most, in perchlorates, where our DFT code's match a calculation with all the electrons."}, "notes": ["Sites are numbered by element in the order of the structure's list, and are given only where an element's atoms differ by 0.05 e or more.", "A Bader charge is not an oxidation state: in a salt it's usually smaller, and in an alloy it also counts how the atoms share the space.", "Our own script averages the atoms' charges, and gives any maximum of the density on a bond between two like atoms of a non-metal or metalloid to those atoms.", "Electrons between the atoms, as in an electride, count as an atom's unless the density has a maximum there.", "The remaining notes are on the crystal's structure and ground state.", "Without a U, r²SCAN can turn an insulating sulfide or selenide with moments into a metal, as r²SCAN did GaV₄S₈ in our tests, though most such metals had no gap in HSE06 either.", "r²SCAN can give a metal moments that are too large, or that the real one lacks, and can choose the wrong order."], "structure": {"cell": {"a": 10.435}, "sites": [["Li", "4a", 0, 0, 0], ["Ni", "4c", 0.25, 0.25, 0.25], ["Cr", "16e", 0.6271, 0.6271, 0.6271], ["Se", "16e", 0.3813, 0.3813, 0.3813], ["Se", "16e", 0.8652, 0.8652, 0.8652]], "relaxed_in": "r²SCAN", "starting_structure": "a calculated one, made by putting other elements into a structure from the Materials Project or the Crystallography Open Database and relaxing it with the learned potential PET-OMat"}, "values": {"mean_charges_e": {"Li": 0.87, "Ni": 0.64, "Cr": 1.25, "Se": -0.82}, "charges_of_unlike_sites_e": {"Se1": -0.78, "Se2": -0.85}, "mean_basin_volumes_Å3": {"Li": 3.5, "Ni": 14.7, "Cr": 10.6, "Se": 27.9}}, "ground_state": {"method": "r²SCAN", "program": "our DFT code", "energy_above_hull_meV_per_atom": 23, "magnetic_order": "ferrimagnetic"}, "run_times": {"this_property": ["Our DFT code, r²SCAN single point with Bader charges (14 atoms, 7×7×7 k-mesh, spin-polarised): 3.8 min on 4 vCPUs (Intel Xeon)."]}}